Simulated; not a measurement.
{"formula": "RbP5", "space_group": "Pmc2_1", "property": "band gap", "method": {"name": "HSE06, without phonons or spin–orbit coupling, but for the values that name the coupling", "program": "dft", "known_error": "In our tests on 150 semiconductors to which it gave 1 to 4 eV, HSE06 missed the measured gap by 0.3 eV on average, and was up to about 1 eV too narrow in ionic ones."}, "notes": ["HSE06's band edges were sought on its k-mesh, at points where the ground state's bands lie at or near their edges, and where its own levels pointed to a narrower gap. So a place that symmetry doesn't fix is usually taken from those bands, and is only rough.", "Coordinates of k are in the reciprocal axes of the conventional cell."], "caution": "The crystal's structure or ground state is in some doubt; see the notes after the results.", "structure": {"cell": {"a": 6.547, "b": 7.392, "c": 12.501}, "sites": [["Rb", "2a", 0, 0.0069, 0], ["Rb", "2b", 0.5, 0.1746, 0.1602], ["P", "2a", 0, 0.3518, 0.2105], ["P", "2a", 0, 0.3658, 0.6681], ["P", "2a", 0, 0.3924, 0.3803], ["P", "2b", 0.5, 0.2074, 0.5235], ["P", "2b", 0.5, 0.3728, 0.6688], ["P", "2b", 0.5, 0.3941, 0.392], ["P", "4c", 0.245, 0.4093, 0.9168], ["P", "4c", 0.249, 0.2433, 0.7638]], "relaxed_in": "r²SCAN+rVV10", "starting_structure": "a calculated one from the Open Quantum Materials Database"}, "values": {"band_gap_eV": 2.05, "gap_type": "indirect, but nearly direct", "valence_top_at": "near k = (0, 0.5, 0.17)", "conduction_bottom_at": "zone-boundary point k = (0.5, 0, 0)", "least_direct_gap_eV": 2.06, "least_direct_gap_at": "zone-boundary point k = (0.5, 0, 0)", "band_gap_with_spin_orbit_eV": 2.05}, "ground_state": {"method": "r²SCAN+rVV10", "program": "dft", "energy_above_hull_meV_per_atom": 0, "band_gap_eV": 1.54, "magnetic_order": "none"}, "notes_on_the_results": {"notes": ["Spin–orbit coupling doesn't change the gap in r²SCAN on this structure, and so is taken not to change HSE06's.", "The remaining notes are on the crystal's structure and ground state.", "Learned potentials relaxed some other structures of this formula and put them higher, and DFT didn't calculate them, so one may still be lower."]}, "run_times": {"this_property": ["HSE06 single point with band energies (24 atoms, 18 k-points, bands at 9 k-points): 36 s on 32 vCPUs (Intel Xeon).", "r²SCAN single point (24 atoms, 18 k-points): 14 s on 4 vCPUs (AMD EPYC).", "r²SCAN single point (24 atoms, 64 k-points): 9 s on 16 vCPUs (AMD EPYC).", "r²SCAN single point with band energies, 2 runs (24 atoms, 18 k-points): 11 s (bands at 25 k-points) and 18 s (bands at 48 k-points) on 16 vCPUs (AMD EPYC).", "r²SCAN single point with band energies (24 atoms, 18 k-points, bands at 7 k-points): 46 s on 4 vCPUs (Intel Xeon).", "r²SCAN+SOC single point with band energies (24 atoms, 18 k-points, with a search for the band edges over many further k-points): 70 s on 16 vCPUs (AMD EPYC).", "Together these used 52 vCPU-minutes.", "Of these, the runs added for a study of the band edges with spin–orbit coupling (methods run: r²SCAN, r²SCAN+SOC) used 33 vCPU-minutes.", "A calculation may also rest on runs that weren't added for it."]}}